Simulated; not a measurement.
{"formula": "Sr3Co2O5Cl2", "space_group": "Imm2", "property": "effective masses", "method": {"name": "r²SCAN+U without spin–orbit coupling or phonons, as the bare bands' conductivity masses, averaged over each edge's carriers at 300 K", "program": "The DFT code and BoltzTraP2 26.3.1"}, "notes": ["A carrier's mass is the harmonic mean over directions.", "The distance to the next band is the least at one k-point, among the states within 0.1 eV of the edge.", "The moments are held in their order, which a real crystal may have lost at 300 K. Another order, even of nearly the same energy, can halve or double a heavy mass.", "Values are capped at 50 mₑ. A heavier mass is only rough, and the interpolation's noise can make it far too light.", "These masses can depend strongly on the U, and with the same U two codes differed by a quarter in one of our tests. Real carriers in such a crystal may hop as small polarons, which are left out.", "The remaining notes are on the crystal's structure and ground state.", "In our tests on oxides, the gap in r²SCAN with a U missed measured ones by 0.5 eV on average, and was about as often too wide as too narrow.", "r²SCAN+U can choose the wrong magnetic order, or give one to a crystal that really has none.", "With a U, an order of the d orbitals can distort a crystal far more than it really does."], "caution": "Some of these results are doubtful; see the notes after them.", "values": {"electron_mass_mₑ": 4.7, "electron_masses_by_direction_mₑ": {"along c": 2.0, "along a": 7.3, "along b": "over 50"}, "electron_density_of_states_mass_mₑ": 5.3, "effective_density_of_conduction_states_at_300_K_per_cm3": 3.1e+20, "distance_to_the_next_conduction_band_of_its_spin_eV": 0.11, "hole_mass_mₑ": 1.4, "hole_masses_by_direction_mₑ": {"along a": 0.62, "along c": 2.1, "along b": "over 50"}, "hole_density_of_states_mass_mₑ": 6.1, "effective_density_of_valence_states_at_300_K_per_cm3": 3.7e+20, "distance_to_the_next_valence_band_of_its_spin_eV": 0.0}, "structure": {"cell": {"a": 4.075, "b": 23.987, "c": 3.76}, "sites": [["Sr", "2a", 0, 0, 0], ["Sr", "4d", 0, 0.1552, 0.0044], ["Co", "4d", 0, 0.4218, 0.0071], ["O", "2b", 0, 0.5, 0.973], ["O", "4d", 0, 0.0847, 0.5039], ["O", "4d", 0, 0.4076, 0.4985], ["Cl", "4d", 0, 0.2961, 0.0031]], "relaxed_in": "r²SCAN+U (U = 2.3 eV on Co)", "starting_structure": "a measured one from the Crystallography Open Database"}, "ground_state": {"method": "r²SCAN+U", "program": "dft", "energy_above_hull_meV_per_atom": 16, "magnetic_order": "antiferromagnetic"}, "notes_on_the_results": {"notes": ["Electrons: 2.02 mₑ along c, 7.32 along a and 2400 along b, with a harmonic mean of 4.74. Their density-of-states mass, with all bands and valleys, is 5.29 mₑ. At the edge's own wavevector, the next band of its spin lies 0.17 eV higher. Among the states within 0.1 eV of the edge, that vertical distance falls to about 0.11 eV.", "Holes: 0.62 mₑ along a, 2.14 along c and over 700 along b, with a harmonic mean of 1.44. Their density-of-states mass, with all bands and valleys, is 6.06 mₑ. At the edge's own wavevector, the next band of its spin lies 0.05 eV lower. Among the states within 0.1 eV of the edge, that vertical distance falls to zero.", "The gap of these bands, 1.36 eV, is well under HSE06's, 2.65, but HSE06 can overstate the gaps of such compounds, so either may be the nearer.", "The magnetic cell is twice as large as the crystal's primitive cell. That folds the bands, so the next band can be the same one, brought from another wavevector.", "A check of the slopes at some points suggests that the interpolation makes the holes about 8% too heavy.", "The remaining notes are on the crystal's structure and ground state.", "The crystal's relaxation began in space group I4/mmm with 12 atoms in the primitive cell, and didn't keep that symmetry."], "on_the_method": {"known_error": "We have no test on magnets or on bands as narrow as its electrons', whose masses depend strongly on the functional and the U, and whose real carriers often hop as small polarons."}}, "run_times": {"this_property": ["r²SCAN+U single point with band energies, 6 runs (24 atoms, 120 k-points, spin-polarised): from 50 s (bands at 2 k-points) to 3.0 min (bands at 320 k-points) on 16 vCPUs (AMD EPYC), summing to 14 min.", "BoltzTraP2, band interpolation and Boltzmann transport (24 atoms, 14 bands, 611 irreducible k-points): 6 s on 4 vCPUs (AMD EPYC).", "Together these used 3.7 vCPU-hours."]}}